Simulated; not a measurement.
{"formula": "CsLiHgF4", "space_group": "P2_1/m", "property": "effective masses", "method": {"name": "r²SCAN without spin–orbit coupling or phonons, as the bare bands' conductivity masses, averaged over each edge's carriers at 300 K", "program": "The DFT code and BoltzTraP2 26.3.1", "known_error": "We have no test on bands as narrow as its holes', whose masses depend strongly on the functional, and whose real carriers often hop as small polarons, while in our tests the electrons' masses of 12 semiconductors were 8% off HSE06's."}, "notes": ["A carrier's mass is the harmonic mean over directions.", "The distance to the next band is the least at one k-point, among the states within 0.1 eV of the edge.", "Spin–orbit coupling on its heavy atoms can change the masses markedly.", "The remaining notes are on the crystal's structure and ground state.", "The gap of a halide in r²SCAN is typically 25 to 35% too narrow, by our tests.", "With spin–orbit coupling a gap in r²SCAN is usually too narrow, so it needn't be nearer the real one than the gap without."], "values": {"electron_mass_mₑ": 0.7, "electron_masses_by_direction_mₑ": {"at 3° from a": 0.62, "along b": 0.63, "at 3° from the normal to the ab plane": 0.92}, "electron_density_of_states_mass_mₑ": 0.69, "effective_density_of_conduction_states_at_300_K_per_cm3": 1.4e+19, "conduction_bottom_at": "Γ", "distance_to_the_next_conduction_band_eV": 2.08, "hole_mass_mₑ": 17, "hole_masses_by_direction_mₑ": {"at 3° from c": 10, "along b": 18, "at 3° from the normal to the bc plane": 48}, "hole_density_of_states_mass_mₑ": 19, "effective_density_of_valence_states_at_300_K_per_cm3": 2e+21, "valence_top_at": "Γ", "distance_to_the_next_valence_band_eV": 0.0}, "structure": {"cell": {"a": 5.479, "b": 5.752, "c": 7.562, "beta": 98.24}, "sites": [["Cs", "2e", 0.2293, 0.25, 0.0844], ["Li", "2e", 0.345, 0.25, 0.6757], ["Hg", "2e", 0.8134, 0.25, 0.5412], ["F", "2e", 0.4107, 0.25, 0.4489], ["F", "2e", 0.6466, 0.25, 0.8136], ["F", "4f", 0.1224, 0.0099, 0.6913]], "relaxed_in": "r²SCAN", "starting_structure": "a calculated one from the Alexandria database"}, "ground_state": {"method": "r²SCAN", "program": "dft", "energy_above_hull_meV_per_atom": 60, "magnetic_order": "none"}, "run_times": {"this_property": ["r²SCAN single point with band energies, 5 runs (14 atoms, 36 k-points): from 9 s (bands at 73 k-points) to 26 s (bands at 320 k-points) on 16 vCPUs (Intel Xeon), summing to 83 s.", "r²SCAN single point with band energies (14 atoms, 36 k-points, bands at 1 k-point): 9 s on 4 vCPUs (Intel Xeon).", "BoltzTraP2, band interpolation and Boltzmann transport (14 atoms, 4 bands, 555 irreducible k-points): 7 s on 4 vCPUs (AMD EPYC).", "Together these used 23 vCPU-minutes."]}}